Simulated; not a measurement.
{"formula": "BaZnF4", "space_group": "Cmc2_1", "property": "point defect", "of": {"defect": "F vacancy", "site": ["F", "4a", 0, 0.4718, 0.3615]}, "method": {"name": "DD-RSH-CAM supercell at one k-point, with the atoms held where r²SCAN left them after a search in PBEsol, and corrected for its size", "program": "VASP 6.6.1, with our DFT code for the band gap and the permittivities, and pydefect 0.10.1 for the correction", "known_error": "Seven anion vacancies' levels were 0.2 eV from measured ones on average."}, "notes": ["Only the nearest neighbours are listed, so longer bonds may be left out.", "In our tests on seven alkali halides, DD-RSH-CAM's gap was within 0.45 eV of the measured one in five, and 0.8 and 1.3 eV too wide in the two fluorides. So this gap may be too wide, and levels may lie nearer one edge or both than is given.", "The remaining notes are on the crystal's structure and ground state.", "The gap of a halide in r²SCAN is typically 25 to 35% too narrow, by our tests."], "caution": "Some of these results are doubtful; see the notes after them.", "structure": {"cell": {"a": 4.212, "b": 14.497, "c": 5.823}, "sites": [["Ba", "4a", 0, 0.1463, 0], ["Zn", "4a", 0, 0.4122, 0.0375], ["F", "4a", 0, 0.0777, 0.5483], ["F", "4a", 0, 0.3012, 0.2394], ["F", "4a", 0, 0.3312, 0.767], ["F", "4a", 0, 0.4718, 0.3615]], "relaxed_in": "r²SCAN", "starting_structure": "a measured one from the Crystallography Open Database"}, "values": {"host_band_gap_eV": 11.19, "stable_charges": [1, -1], "transition_levels": [{"charges": "+1/-1", "above_valence_band_eV": 8.31, "below_conduction_band_eV": 2.87}]}, "ground_state": {"method": "r²SCAN", "program": "our DFT code", "energy_above_hull_meV_per_atom": 2, "magnetic_order": "none"}, "notes_on_the_results": {"notes": ["Charges from +1 to −1 were calculated, in a supercell of 48 atoms whose images lie 9.5 Å apart. There, at one mean-value k-point, away from Γ, VASP relaxed eleven defect structures with PBEsol, and then, with r²SCAN, the best at each charge that the defect held. A relaxation stops, often at its first step in the second functional, once it is predicted to gain under 4 meV more in the first or 8 meV in the second, and that gain is counted. One that runs out of steps may have up to 50 meV left. The size correction (after Kumagai and Oba) uses a static permittivity of 9.7 to 16.3 by axis. Of three sites it is on the one that is lowest at a charge of +1, by 0.05 and 0.07 eV in PBEsol. Its other charges were started only there, and on another site its levels may differ. Of the four sites that F has, only three were calculated.", "VASP then ran DD-RSH-CAM on three of the defect's structures and on the perfect cell, with the atoms held. Those are the states that were stable in r²SCAN or might become so, and the hybrid hasn't tested any other charge. The valence-band top is the perfect cell's highest level, moved by r²SCAN's step from its k-point to the true top, and the gap of 11.2 eV is DD-RSH-CAM's by our DFT code. DD-RSH-CAM's share of exact exchange falls from 100% at short range to 42% at long range, which is the inverse of the crystal's electronic permittivity, and is half way between at 0.3 Å.", "As the Fermi level rises through the gap, the defect's charge goes from +1 to −1. (+1/−1) lies 8.31 eV above the valence-band top and 2.87 eV below the conduction-band bottom. It takes more than one electron at once (negative U), and there the charge 0 lies 0.38 eV higher.", "Counting from the valence-band top, the study from r²SCAN's energies, in HSE06's gap of 7.1 eV, has (+1/−1) at 5.19 eV. That puts (+1/−1) 1.94 eV below HSE06's conduction-band bottom.", "At a charge of +1, one F atom nearby moves 1.8 Å, to lie between two empty sites, and then has 2 Zn at 1.93 to 2.22 Å and 1 Ba at 2.83 Å. At a charge of −1, one Zn atom nearby moves 1.0 Å towards the site, and then has 4 F at 2.01 to 2.30 Å and 1 Zn at 2.42 Å.", "At a charge of −1, DD-RSH-CAM leaves a force of 0.8 eV/Å, net of any in the perfect cell, on an atom, so that state might gain up to some tenths of an eV by relaxing."]}, "run_times": {"this_property": ["Our DFT code, r²SCAN DFPT permittivity and Born charges with their ground state (12 atoms, 48 k-points, further k-points of its own for the field's response): 9 s on 16 vCPUs (AMD EPYC).", "Our DFT code, RPA@r²SCAN dielectric matrix at one q-point with its ground state (12 atoms, 6 k-points, 742 empty bands, 150 eV screening cutoff): 25 s on 16 vCPUs (AMD EPYC).", "Our DFT code, DD-RSH-CAM single point (12 atoms, 36 k-points): 34 s on 16 vCPUs (AMD EPYC).", "Our DFT code, DD-RSH-CAM's screened stand-in single point with band energies (12 atoms, 36 k-points, bands at 3 k-points): 61 s on 16 vCPUs (AMD EPYC).", "Our DFT code, r²SCAN single point (12 atoms, 48 k-points): 11 s on 4 vCPUs (AMD EPYC).", "Our DFT code, HSE06 single point with band energies (12 atoms, 36 k-points, bands at 3 k-points): 51 s on 16 vCPUs (AMD EPYC).", "Our DFT code, r²SCAN single point with band energies (12 atoms, 135 k-points, bands at 4 k-points): 13 s on 4 vCPUs (AMD EPYC).", "Our DFT code, r²SCAN DFPT Γ-point phonons, permittivity and Born charges with their ground state (12 atoms, 48 k-points, further k-points of its own for the field's response): 24 s on 16 vCPUs (AMD EPYC).", "pydefect, finite-size charge corrections, 12 runs: 2 to 4 s each on 4 vCPUs, summing to 29 s.", "Its runs, timed or not, include those on the perfect crystal, and the semilocal search for the defect's structures."]}}